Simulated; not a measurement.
{"formula": "MgPd5Te", "space_group": "P4/mmm", "property": "surface energy and work function", "of": {"face": "(0 0 1)", "termination": "half a plane of Te, with 2 Pd at 1.74 Å beneath it as cut"}, "method": {"name": "r²SCAN on a slab", "program": "dft", "known_error": "In our r²SCAN tests, work functions were 0.2 eV too low on average and up to 0.7 (37 faces of 16 crystals), and five elements' mean surface energies within 21% of measurement; compounds' are untested."}, "notes": ["The surface stress is rough: in our test on one face of a metal, it went from 0.8 to 1.9 N/m with the mesh and the thickness.", "The cut leaves half of one plane on each side, and a face that ends in a whole plane can have very different values.", "The cut breaks 24.7 Pd–Te (2.66 Å) bonds per nm², for the two new faces together.", "The slab is bare and stoichiometric. A learned potential (PET-OMat) chose its cut and starting positions, from which r²SCAN relaxed it. A reconstruction may have been missed, and no other thickness was tried.", "The values leave out spin–orbit coupling."], "values": {"surface_energy_J_per_m2": 1.04, "work_function_eV": 4.93, "tensile_surface_stress_averaged_over_directions_N_per_m": 1.7, "outer_atoms_move_out_from_slab_middle_A": {"Te": -0.23}}, "structure": {"cell": {"a": 4.028, "c": 7.32}, "sites": [["Mg", "1a", 0, 0, 0], ["Pd", "1c", 0.5, 0.5, 0], ["Pd", "4i", 0, 0.5, 0.2618], ["Te", "1d", 0.5, 0.5, 0.5]], "relaxed_in": "r²SCAN", "starting_structure": "a calculated one, made by putting other elements into a structure from the Materials Project or the Crystallography Open Database and relaxing it with the learned potential PET-OMat", "slab": {"atoms": 28, "thickness_A": 14.6, "surface_cell": {"a": 5.7, "b": 5.7, "gamma": 90.0}}}, "ground_state": {"method": "r²SCAN", "program": "dft", "energy_above_hull_meV_per_atom": 0, "magnetic_order": "none"}, "run_times": {"this_property": ["The learned potential PET-OMat, first guess at the structure, which DFT may not use (7 atoms): 8 s on 4 vCPUs (Intel Xeon).", "The learned potential PET-OMat, screening and relaxations of candidate slabs, 3 runs (at most 112 atoms): from 35 s (1 face) to 3.0 min (13 faces) on 16 vCPUs (AMD EPYC), summing to 4.4 min.", "r²SCAN relaxation in a fixed cell (28 atoms, 49 k-points, cell with vacuum, 6 steps): 2.5 min on 4 vCPUs (Intel Xeon Platinum 8488C).", "r²SCAN relaxation in a fixed cell, 4 runs (cell with vacuum): from 34 s (28 atoms, 45 k-points, 4 steps) to 83 s (56 atoms, 27 k-points, 4 steps) on 16 vCPUs, summing to 3.8 min.", "r²SCAN single point, 4 runs: from 39 s (14 atoms, 900 k-points) to 2.3 min (28 atoms, 100 k-points, cell with vacuum) on 4 vCPUs, summing to 4.8 min.", "r²SCAN single point, 6 runs: from 42 s (14 atoms, 1,064 k-points) to 1.9 min (56 atoms, 56 k-points, cell with vacuum) on 16 vCPUs (AMD EPYC), summing to 6.5 min.", "Together these used 4.4 vCPU-hours.", "These runs were for 5 cuts of its faces together."]}}